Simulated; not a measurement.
{"formula": "Ca2RhSbO6", "space_group": "P2_1/c", "property": "orbital make-up of the electronic states", "method": {"name": "r²SCAN, with Löwdin's projections of the states", "program": "our DFT code", "known_error": "In our tests on 61 crystals, our DFT code and VASP agreed within 0.05 eV on a centre and 1 point on a share nine times in ten, but another choice of orbitals often changes a share by 10 to 60% of itself, and typically moves a centre by 0.1 eV, or by 0.3 for an early metal's d and 0.7 for a metal's p."}, "notes": ["Our DFT code projects the states on free atoms' orbitals, made orthogonal by Löwdin's method, and our own script averages over energy, so counts and shares are approximate.", "A shell's centre is the mean energy of the middle 80% of its filled states, over all its element's atoms, and its marks are the means around their 10% and 90% points. Its count includes its share of the bonds, so a formally empty shell has one too.", "What a shell has below the lowest energy that is counted, as in the 2s bands of N, O and F, is left out, so its count can be short.", "Energies are from the valence-band top, and states are counted down to −12 eV, or −17 for Sb 5s. A shell may have gaps between its marks, so its centre is a mean and needn't be a level. Weight in a distant band can pull a mark far out, and the centre too.", "The shares of the highest filled and the lowest empty state are means over any states that are degenerate with them. Those within 0.3 eV can differ, since a flatter band nearby can outweigh that state.", "The rest of the states lies in shells that aren't named, such as most elements' outer s, or in no orbital, as between the atoms. Most metals' empty p shells aren't projected on, so their neighbours' counts and shares take in part of that weight.", "The empty d shell of Ca is projected on for the shares, and not for the counts.", "The d shell of Ca is wide enough to take in part of the neighbours' states, so its weight in the filled states can be too high.", "These states are calculated without spin–orbit coupling, which would split Sb 5p.", "The remaining notes are on the crystal's structure and ground state.", "In our tests on compounds of Rh, Ir, Pd, Pt or Au with oxygen or a halogen, the gap in r²SCAN was typically 30 to 50% narrower than HSE06's, which may itself be too wide."], "values": {"filled_shells": {"Rh 4d": {"electrons_per_atom": 7.3, "centre_eV": -2.35, "lower_mark_eV": -5.8, "upper_mark_eV": -0.4}, "Sb 5s": {"electrons_per_atom": 0.7, "centre_eV": -9.39, "lower_mark_eV": -9.6, "upper_mark_eV": -6.1}, "Sb 5p": {"electrons_per_atom": 1.1, "centre_eV": -6.12, "lower_mark_eV": -6.8, "upper_mark_eV": -3.3}, "O 2p": {"electrons_per_atom": 5.1, "centre_eV": -3.66, "lower_mark_eV": -6.5, "upper_mark_eV": -1.8}}, "shares_within_0.3_eV_of_the_valence_band_top_percent": {"Rh 4d": 56, "O 2p": 41, "Ca 3d": 1, "the rest": 1}, "shares_within_0.3_eV_of_the_conduction_band_bottom_percent": {"Rh 4d": 49, "O 2p": 29, "Sb 5s": 9, "Ca 3d": 2, "Sb 5p": 1, "the rest": 10}, "shares_of_the_highest_filled_state_percent": {"Rh 4d": 54, "O 2p": 45, "Ca 3d": 1, "the rest": 1}, "shares_of_the_lowest_empty_state_percent": {"Rh 4d": 49, "O 2p": 30, "Sb 5s": 10, "Ca 3d": 2, "the rest": 9}}, "structure": {"cell": {"a": 5.426, "b": 5.597, "c": 9.377, "beta": 124.48}, "sites": [["Ca", "4e", 0.2317, 0.0582, 0.7482], ["Rh", "2a", 0, 0, 0], ["Sb", "2d", 0.5, 0, 0.5], ["O", "4e", 0.1517, 0.1952, 0.4496], ["O", "4e", 0.2524, 0.7076, 0.445], ["O", "4e", 0.3572, 0.0344, 0.2539]], "relaxed_in": "r²SCAN", "starting_structure": "a calculated one from the Alexandria database"}, "ground_state": {"method": "r²SCAN", "program": "our DFT code", "energy_above_hull_meV_per_atom": 26, "magnetic_order": "none"}, "run_times": {"this_property": ["Our DFT code, r²SCAN single point with density of states, 2 runs (20 atoms, 100 k-points, 700-point k-mesh for the density of states): 37 to 41 s each on 16 vCPUs (AMD EPYC).", "Of these, the runs added for the analysis of the shells (methods run: r²SCAN) used 9.9 vCPU-minutes.", "Of these, the runs added for the analysis of the band edges (methods run: r²SCAN) used 11 vCPU-minutes.", "A calculation may also rest on runs that weren't added for it."]}}